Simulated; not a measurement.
{"formula": "Cu6TaVS8", "space_group": "P-4m2", "property": "piezoelectric response", "method": {"name": "r²SCAN, from the Berry phases and stresses of strained cells, the Born charges and the vibrations at Γ, at 0 K", "program": "dft", "known_error": "In our tests of r²SCAN on three crystals like wurtzite, d₃₃ was 2 to 20% from the measured one, and a soft crystal's coefficients, or those whose electrons' and atoms' parts largely cancel, can be much further off."}, "notes": ["The coefficients are the independent ones of one domain, in Voigt's notation, with x along a and y in the plane of a and b. e is for a held strain, and d for a free crystal. Both change sign in the inverted crystal.", "The values leave out spin–orbit coupling.", "The remaining notes are on the crystal's structure and ground state.", "r²SCAN puts Cu's and Ag's filled d levels too high, so such a compound's gap is typically 0.6 to 1.1 eV too narrow, and can close."], "structure": {"cell": {"a": 7.685, "c": 5.438}, "sites": [["Cu", "1a", 0, 0, 0], ["Cu", "1b", 0.5, 0.5, 0], ["Cu", "4i", 0.2461, 0.2461, 0.5], ["Ta", "1c", 0.5, 0.5, 0.5], ["V", "1d", 0, 0, 0.5], ["S", "4j", 0.2336, 0, 0.2647], ["S", "4k", 0.2546, 0.5, 0.2562]], "relaxed_in": "r²SCAN", "starting_structure": "a calculated one from the Materials Project"}, "values": {"largest_longitudinal_e_C_per_m2": 0.12, "largest_longitudinal_d_pC_per_N": 2.8, "largest_shear_d_pC_per_N": 4.9, "size_of_hydrostatic_d_pC_per_N": 0.0, "largest_longitudinal_g_mV_m_per_N": 47.6, "largest_thickness_coupling_k2_percent": 0.3, "largest_shear_thickness_coupling_k2_percent": 0.8, "largest_clamped_film_e31f_C_per_m2": 0.13, "largest_harvesting_figure_GPa": 0.31, "e_C_per_m2": {"e15": -0.1, "e31": -0.1}, "d_pC_per_N": {"d15": -4.8, "d31": -2.5}, "elastic_constants_GPa": {"C11": 78.9, "C12": 37.3, "C13": 17.2, "C33": 99.2, "C44": 20.7, "C66": 40.9}}, "ground_state": {"method": "r²SCAN", "program": "dft", "energy_above_hull_meV_per_atom": 0, "magnetic_order": "none"}, "notes_on_the_results": {"notes": ["The longitudinal e is largest in size along (x, y, z) = (0.82, 0.00, 0.58), at −0.12 C/m². Of that, +0.13 comes from the electrons with the atoms held, and −0.25 from the atoms' shifts.", "A plate's most nearly longitudinal thickness vibration has a coupling k² of up to 0.3%, with the plate's normal along (x, y, z) = (0.82, 0.00, 0.58). Along it, the static permittivity with the cell held is 6.6, and the stiffness against stretching is 72 GPa. A shear thickness vibration's k² is up to 0.8%, with the normal along (x, y, z) = (0.50, 0.50, 0.71). Its motion is along (x, y, z) = (0.71, −0.71, 0.00), with an e of 0.10 C/m² in size and a stiffness at zero field of 20.7 GPa. The static permittivity along that normal is 6.6.", "In a film that its substrate holds in the plane, the transverse coefficient e₃₁,f, which is the charge on its faces for a stretch in the plane, is up to 0.13 C/m² in size, with the film's normal along (x, y, z) = (0.55, 0.00, 0.83). With that normal, e₃₁,f is +0.13 C/m² for a stretch along (x, y, z) = (0.00, 1.00, 0.00), against +0.03 for one across that. Of the +0.13, −0.15 comes from the electrons with the atoms held, and +0.28 from the atoms' shifts. The harvesting figure e₃₁,f²/ε is up to 0.31 GPa, with the normal along (x, y, z) = (0.55, 0.00, 0.83), where the film's relative permittivity is 6.7.", "In size, the largest longitudinal d is 2.8 pC/N, along (x, y, z) = (0.82, 0.00, 0.58). The largest voltage coefficient g of a plate with electrodes on its faces, which is d over the free crystal's permittivity, both along its normal, is 47.6 mV m/N, along (x, y, z) = (0.82, 0.00, 0.58). The largest shear coefficient of any cut is 4.9 pC/N in size, with the field along c, and the shear in the plane normal to the field. The crystal isn't polar, so an equal pressure on all sides gives no polarisation."]}, "run_times": {"this_property": ["r²SCAN DFPT Γ-point phonons, permittivity and Born charges with their ground state (16 atoms, 72 k-points, further k-points of its own for the field's response): 2.2 min on 16 vCPUs (Intel Xeon).", "r²SCAN single point with Berry-phase polarisation, 3 runs (16 atoms, 150 k-points): 37 to 53 s each on 4 vCPUs (Intel Xeon), summing to 2.3 min.", "r²SCAN single point with Berry-phase polarisation, 2 runs (16 atoms, 150 k-points): 18 to 20 s each on 16 vCPUs.", "Together these used 54 vCPU-minutes."]}}